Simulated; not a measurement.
{"material": "amorphous Sb₄₈Ge₅Se₄₇", "nominal_atomic_percent": {"Ge": 5.0, "Sb": 48.0, "Se": 47.0}, "how_its_cells_were_made": "A learned potential (a NEP) cooled 6 melts of about 100 atoms (starting temperature 1200 K) at 0.7 to 2.1 K/ps, under 0.3 GPa, and another, PET-MAD, annealed them. VASP, in r²SCAN+rVV10 without spin, then relaxed each glass's atoms and volume at 0 K. The melts were cooled under a load, which was chosen to bring six trial glasses near their measured densities. So fast a quench leaves more disorder than a real glass has, and the composition may really crystallise or unmix.", "cell": "Number 2 of 6. One cell's values scatter about the glass's.", "atoms_in_the_cell": {"Ge": 5, "Sb": 48, "Se": 47}, "structure": {"method": "A learned potential's quench, last relaxed in r²SCAN+rVV10 by our DFT code.", "cubic_cell_side_angstrom": 14.519, "positions_angstrom": {"Ge": [[10.86, 5.54, 7.0], [6.42, 3.92, 1.09], [12.55, 3.09, 10.47], [7.8, 7.12, 0.9], [8.18, 13.13, 6.14]], "Sb": [[7.88, 6.48, 5.73], [2.58, 14.27, 1.31], [4.08, 9.76, 5.26], [1.69, 10.42, 0.82], [1.3, 5.05, 10.13], [7.27, 9.36, 5.75], [1.99, 6.55, 6.97], [13.27, 8.39, 12.4], [13.84, 10.12, 4.35], [12.23, 12.05, 0.55], [13.6, 6.12, 3.74], [0.01, 11.94, 8.82], [8.46, 11.46, 9.44], [1.09, 2.23, 12.99], [5.01, 6.25, 9.5], [11.87, 10.96, 12.4], [11.46, 11.8, 4.31], [12.85, 0.79, 1.01], [11.77, 3.88, 3.53], [1.92, 13.39, 5.18], [11.32, 3.85, 13.69], [8.34, 3.6, 9.85], [8.75, 6.24, 8.53], [5.46, 14.47, 8.18], [6.27, 12.33, 11.27], [4.56, 13.19, 14.01], [1.8, 5.2, 3.33], [12.67, 8.59, 8.1], [11.76, 14.26, 10.01], [9.63, 10.86, 6.35], [6.97, 6.66, 12.87], [3.23, 7.8, 12.96], [13.46, 9.6, 1.48], [7.73, 2.36, 4.61], [9.65, 12.94, 1.77], [5.94, 10.22, 1.42], [4.42, 3.06, 6.32], [2.48, 13.08, 11.97], [10.62, 7.45, 11.7], [12.1, 13.96, 6.17], [13.81, 6.46, 0.86], [4.92, 1.4, 13.1], [9.86, 8.81, 1.13], [9.32, 9.77, 12.99], [1.96, 7.92, 4.31], [8.79, 0.7, 13.18], [13.07, 1.26, 3.86], [5.06, 1.59, 3.86]], "Se": [[3.19, 1.01, 7.42], [10.53, 8.87, 9.45], [3.65, 4.03, 9.49], [11.2, 3.38, 6.04], [0.13, 2.72, 9.43], [11.98, 11.9, 8.33], [8.47, 4.97, 1.66], [6.07, 7.81, 2.4], [13.68, 3.41, 0.65], [14.09, 13.37, 10.93], [8.44, 10.6, 2.56], [5.55, 8.98, 13.05], [8.74, 4.09, 12.37], [0.8, 13.59, 14.05], [0.1, 14.11, 7.01], [5.01, 4.09, 3.02], [10.66, 2.69, 9.02], [4.6, 6.79, 6.96], [5.2, 5.01, 13.83], [6.85, 1.62, 0.79], [2.77, 2.26, 0.52], [2.41, 8.01, 1.31], [0.3, 12.36, 3.4], [9.16, 0.16, 4.6], [14.34, 9.02, 10.04], [1.06, 1.42, 3.96], [4.24, 11.28, 3.14], [1.84, 4.69, 12.67], [3.2, 7.9, 10.23], [8.62, 13.9, 8.37], [10.03, 13.21, 11.62], [12.69, 5.04, 11.72], [11.26, 6.34, 0.26], [5.81, 13.26, 5.85], [1.82, 9.99, 12.72], [10.41, 6.99, 5.12], [6.78, 0.42, 11.23], [7.95, 12.98, 14.29], [2.15, 10.95, 6.57], [12.21, 1.45, 12.16], [2.89, 1.08, 11.24], [6.61, 9.96, 8.19], [7.05, 2.4, 7.1], [4.32, 12.41, 9.53], [1.66, 4.24, 5.8], [13.0, 6.01, 7.96], [10.34, 1.32, 1.12]]}}, "density": {"method": "The volume that VASP's r²SCAN+rVV10 gave after the learned potential's quench.", "known_error": "It was about 4% under the measured density in 32 chalcogenide glasses and films.", "g_per_cm3": 5.38}, "thermal_conductivity": {"method": "Calculated by the harmonic theory of Allen and Feldman, in r²SCAN+rVV10 without spin, by our plane-wave PAW DFT code. That relaxed the cell's atoms again at its volume, to 0.003 eV/Å, and found its force constants by perturbation theory, at 300 eV and Γ. They were interpolated to 4×4×4 wavevectors. The long-ranged forces of the Born charges are left out in this cell, and the levels there are smeared by 0.05 eV. A mode's diffusivity sums its couplings to the others by the heat flux, and we gave that sum's delta function a Gaussian's standard deviation of 0.33 meV, which is four spacings of the lower half of the modes. The modes have Bose–Einstein statistics, and the structure is frozen at every temperature. Anharmonicity, the long free paths of sound waves, any electrons' heat and a film's interfaces are left out.", "known_error": "It usually reads low, and it failed its check on changes. For about 35 chalcogenide glasses and films at room temperature, it gave a median of about 0.75 of the measured value, and 0.6 to 1.15 for eight in ten. Most bulk selenides read about 0.7, as did Ge₂Sb₂Te₅, the best-measured film, while one laboratory's films and two Te-rich glasses mostly read high. It followed the changes among bulk Ge–Ga–Se glasses, but among like tellurides it did worse than assuming none. Other temperatures are unchecked, and many such glasses soften or crystallise below 600 K.", "cautions": ["Some of these results are doubtful; see the notes after them."], "at_300_k_w_per_m_k": 0.169, "along_x_y_and_z_at_300_k_w_per_m_k": [0.16, 0.161, 0.187], "by_temperature_w_per_m_k": {"100 K": 0.157, "150 K": 0.164, "200 K": 0.167, "250 K": 0.168, "300 K": 0.169, "400 K": 0.17, "500 K": 0.17, "600 K": 0.171}, "notes_on_the_results": {"cautions": ["In this cell, some interpolated modes away from Γ are imaginary, and are left out.", "In this cell, halving or doubling the Gaussian changes the value at 100 K by 10%.", "Its response to a field was very uneven, or off by over 10% by the program's estimate, so it was run again without the field."]}}, "notes_on_the_results": {"remarks": ["1 of the 6 melts showed Bragg peaks at first, and ended amorphous only when cooled again, faster."]}, "run_times": ["r²SCAN+rVV10 relaxation, perturbation theory with a field and Allen–Feldman sums in our DFT code (100 atoms): 1,045 s on 16 vCPUs (AMD EPYC).", "r²SCAN+rVV10 relaxation, perturbation theory and Allen–Feldman sums in our DFT code (100 atoms): 1,065 s on 16 vCPUs (AMD EPYC)."]}